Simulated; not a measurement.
{"formula": "C7H4BClF3KO", "space_group": "P2_1/c", "property": "spin–orbit splittings at the band edges", "method": {"name": "r²SCAN with spin–orbit coupling", "program": "dft", "known_error": "In our tests on 11 semiconductors with no atom heavier than tellurium, r²SCAN's split-off energies were typically 5% under the measured ones (in Carrier and Wei, arXiv:cond-mat/0403409), while its gaps are usually too narrow, and its spin splittings have had only one test against measurement (Sakano et al., arXiv:1205.3005)."}, "notes": ["The bands, and so the gap, were made self-consistent with spin–orbit coupling, with no atom moved.", "The crystal has an inversion, which with time reversal keeps every level twofold, so no band's spins are split.", "Coordinates of k are in the reciprocal axes of the conventional cell.", "The remaining notes are on the crystal's structure and ground state.", "The gap in r²SCAN+rVV10 is typically 20 to 30% too narrow, by our tests."], "values": {"r²SCAN_gap_without_the_coupling_eV": 2.99, "r²SCAN_gap_with_the_coupling_eV": 2.99, "valence_top_at": "zone-boundary point k = (0, 0.5, 0.5)", "conduction_bottom_at": "zone-boundary point k = (0.5, 0, 0)", "valence_spin_splitting_meV": 0, "valence_spin_splitting_coefficient_α_eV_Å": 0, "conduction_spin_splitting_meV": 0, "conduction_spin_splitting_coefficient_α_eV_Å": 0}, "structure": {"cell": {"a": 17.894, "b": 6.761, "c": 7.215, "beta": 91.38}, "sites": [["K", "4e", 0.0675, 0.1152, 0.3581], ["H", "4e", 0.1937, 0.1809, 0.7345], ["H", "4e", 0.3042, 0.105, 0.2372], ["H", "4e", 0.3255, 0.6981, 0.9477], ["H", "4e", 0.4382, 0.5864, 0.4492], ["B", "4e", 0.1019, 0.5943, 0.3718], ["C", "4e", 0.1837, 0.6999, 0.3555], ["C", "4e", 0.2466, 0.1215, 0.7844], ["C", "4e", 0.2516, 0.575, 0.344], ["C", "4e", 0.309, 0.2573, 0.2821], ["C", "4e", 0.3215, 0.6499, 0.4003], ["C", "4e", 0.3772, 0.1656, 0.8432], ["C", "4e", 0.3844, 0.5303, 0.4013], ["O", "4e", 0.1897, 0.6185, 0.8665], ["Cl", "4e", 0.4544, 0.1793, 0.3522], ["F", "4e", 0.045, 0.7343, 0.4037], ["F", "4e", 0.0789, 0.0138, 0.71], ["F", "4e", 0.103, 0.043, 1.02]], "relaxed_in": "r²SCAN+rVV10", "starting_structure": "a measured one from the Crystallography Open Database"}, "ground_state": {"method": "r²SCAN+rVV10", "program": "dft", "energy_above_hull_meV_per_atom": 260, "magnetic_order": "none"}, "notes_on_the_results": {"notes": ["Without the coupling, neither edge is a threefold level that lies clear of the other bands, so no split-off energy is given."]}, "run_times": {"this_property": ["r²SCAN single point, 2 runs (72 atoms): 10 s (12 k-points) and 19 s (50 k-points) on 16 vCPUs (AMD EPYC).", "r²SCAN single point with band energies, 2 runs (72 atoms, 12 k-points): 24 s (bands at 40 k-points) and 27 s (bands at 42 k-points) on 16 vCPUs (AMD EPYC).", "r²SCAN+SOC single point with band energies (72 atoms, 12 k-points, with a search for the band edges over many further k-points): 37 s on 16 vCPUs (AMD EPYC).", "Together these used 31 vCPU-minutes."]}}